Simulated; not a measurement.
{"formula": "Cs3RbCd2Ge2", "space_group": "Pm", "property": "band gap", "method": {"name": "HSE06, without phonons or spin–orbit coupling, but for the values that name the coupling", "program": "dft", "known_error": "In our tests on 27 semiconductors to which it gave under 1 eV, HSE06 missed the measured gap by 0.2 eV on average."}, "values": {"band_gap_eV": 0.61, "gap_type": "direct", "valence_top_at": "Γ", "conduction_bottom_at": "Γ", "least_direct_gap_eV": 0.61, "band_gap_with_spin_orbit_eV": 0.61}, "structure": {"cell": {"a": 7.035, "b": 6.692, "c": 7.259, "beta": 107.99}, "sites": [["Cs", "1a", 0, 0, 0], ["Cs", "1a", 0.3443, 0, 0.6709], ["Cs", "1b", 0.0725, 0.5, 0.3747], ["Rb", "1b", 0.7323, 0.5, 0.7047], ["Cd", "2c", 0.5375, 0.2493, 0.1922], ["Ge", "1a", 0.7715, 0, 0.4325], ["Ge", "1b", 0.3167, 0.5, 0.9421]], "relaxed_in": "r²SCAN", "starting_structure": "a calculated one from the Open Quantum Materials Database"}, "ground_state": {"method": "r²SCAN", "program": "dft", "energy_above_hull_meV_per_atom": 3, "band_gap_eV": 0.44, "magnetic_order": "none"}, "notes_on_the_results": {"notes": ["Spin–orbit coupling doesn't change the gap in r²SCAN on this structure, and so is taken not to change HSE06's."]}, "run_times": {"this_property": ["HSE06 single point with band energies (8 atoms, 48 k-points, bands at 4 k-points): 40 s on 16 vCPUs (Intel Xeon).", "r²SCAN+SOC single point with band energies (8 atoms, 48 k-points, with a search for the band edges over many further k-points): 99 s on 16 vCPUs (Intel Xeon).", "Together these used 37 vCPU-minutes.", "Of these, the runs added for a study of the band edges with spin–orbit coupling (methods run: r²SCAN+SOC) used 26 vCPU-minutes.", "A calculation may also rest on runs that weren't added for it."]}}